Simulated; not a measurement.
{"formula": "Mg4Mn9O13", "space_group": "R3m", "property": "effective masses", "method": {"name": "r²SCAN+U without spin–orbit coupling or phonons, as the bare bands' conductivity masses, averaged over each edge's carriers at 300 K", "program": "The DFT code and BoltzTraP2 26.3.1"}, "notes": ["A carrier's mass is the harmonic mean over directions.", "The distance to the next band is the least at one k-point, among the states within 0.1 eV of the edge.", "The masses are averaged over magnetic domains.", "The moments are held in their order, which a real crystal may have lost at 300 K. Another order, even of nearly the same energy, can halve or double a heavy mass.", "Values are capped at 50 mₑ. A heavier mass is only rough, and the interpolation's noise can make it far too light.", "These masses can depend strongly on the U, and with the same U two codes differed by a quarter in one of our tests. Real carriers in such a crystal may hop as small polarons, which are left out.", "The remaining notes are on the crystal's structure and ground state.", "In our tests on oxides of divalent Mn or Ni, the gap in r²SCAN with a U was mostly too narrow, by up to 1.8 eV.", "r²SCAN+U can choose the wrong magnetic order, or give one to a crystal that really has none."], "caution": "Some of these results are doubtful; see the notes after them.", "values": {"electron_mass_mₑ": 0.5, "electron_masses_by_direction_mₑ": {"in the ab plane": 0.35, "along c": 3.7}, "electron_density_of_states_mass_mₑ": 0.46, "effective_density_of_conduction_states_at_300_K_per_cm3": 7.9e+18, "distance_to_the_next_conduction_band_of_its_spin_eV": 0.3, "hole_mass_mₑ": 4.0, "hole_masses_by_direction_mₑ": {"in the ab plane": 2.7, "along c": "over 50"}, "hole_density_of_states_mass_mₑ": 3.9, "effective_density_of_valence_states_at_300_K_per_cm3": 1.9e+20, "distance_to_the_next_valence_band_of_its_spin_eV": 0.01}, "structure": {"cell": {"a": 3.08, "c": 99.32}, "sites": [["Mg", "3a", 0, 0, 0], ["Mg", "3a", 0, 0, 0.0746], ["Mg", "3a", 0, 0, 0.1514], ["Mg", "3a", 0, 0, 0.6908], ["Mn", "3a", 0, 0, 0.2292], ["Mn", "3a", 0, 0, 0.3081], ["Mn", "3a", 0, 0, 0.3827], ["Mn", "3a", 0, 0, 0.4595], ["Mn", "3a", 0, 0, 0.5362], ["Mn", "3a", 0, 0, 0.6151], ["Mn", "3a", 0, 0, 0.7665], ["Mn", "3a", 0, 0, 0.8433], ["Mn", "3a", 0, 0, 0.9222], ["O", "3a", 0, 0, 0.036], ["O", "3a", 0, 0, 0.113], ["O", "3a", 0, 0, 0.1898], ["O", "3a", 0, 0, 0.2687], ["O", "3a", 0, 0, 0.3454], ["O", "3a", 0, 0, 0.4198], ["O", "3a", 0, 0, 0.4966], ["O", "3a", 0, 0, 0.5757], ["O", "3a", 0, 0, 0.6548], ["O", "3a", 0, 0, 0.7295], ["O", "3a", 0, 0, 0.8062], ["O", "3a", 0, 0, 0.8827], ["O", "3a", 0, 0, 0.9616]], "relaxed_in": "r²SCAN+U (U = 1.7 eV on Mn)", "starting_structure": "a calculated one from the Materials Project"}, "ground_state": {"method": "r²SCAN+U", "program": "dft", "energy_above_hull_meV_per_atom": 14, "magnetic_order": "antiferromagnetic"}, "notes_on_the_results": {"notes": ["Holes: 2.70 mₑ in the ab plane and 410 along c, with a harmonic mean of 4.04. Their density-of-states mass, with all bands and valleys, is 3.87 mₑ. At the edge's own wavevector, the next band of its spin lies 0.08 eV lower. Among the states within 0.1 eV of the edge, that vertical distance falls to about 0.01 eV.", "The magnetic cell is twice as large as the crystal's primitive cell. That folds the bands, so the next band can be the same one, brought from another wavevector.", "The remaining notes are on the crystal's structure and ground state.", "In its magnetic order, a distortion strains the crystal by up to 0.7% and shifts atoms by up to 0.06 Å, which is averaged out in the structure that is given."], "on_the_method": {"known_error": "We have no test on magnets or on bands as narrow as its holes', whose masses depend strongly on the functional and the U, and whose real carriers often hop as small polarons."}}, "run_times": {"this_property": ["r²SCAN+U single point with band energies, 9 runs (52 atoms, 72 k-points, spin-polarised): from 95 s (bands at 32 k-points) to 6.5 min (bands at 187 k-points) on 16 vCPUs, summing to 42 min.", "BoltzTraP2, band interpolation and Boltzmann transport (52 atoms, 40 bands, 524 irreducible k-points): 35 s on 4 vCPUs (AMD EPYC).", "Together these used 11 vCPU-hours."]}}